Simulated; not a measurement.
{"step": "H in the O vacancy + H on a nearby anion → the vacancy + H₂, in a cell of charge +2", "site": "a vacancy of O", "place": "1.8 Å into the amorphous InGaZn₄O₇ from interface 1, amorphous InGaZn₄O₇ under amorphous HfO₂", "stack": "amorphous HfO₂ on amorphous InGaZn₄O₇", "series": ["the reactions of one O vacancy (at O92, a vacancy of O) in a stack of amorphous HfO₂ on amorphous InGaZn₄O₇, by the reagent", "the step H in the O vacancy + H on a nearby anion → the vacancy + H₂, in a cell of charge +2, at the O vacancy of amorphous InGaZn₄O₇ in a stack of amorphous HfO₂ on amorphous InGaZn₄O₇, by its depth at interface 1, amorphous InGaZn₄O₇ under amorphous HfO₂"], "model": "The clean cell has 263 atoms and is 11.0 × 11.0 Å in the plane. It repeats 14 Å of amorphous InGaZn₄O₇ and 12 Å of amorphous HfO₂, with no vacuum. The periodic stack has 14 Å of amorphous InGaZn₄O₇ and 12 Å of amorphous HfO₂, with two abrupt interfaces and no hydrogen. Both glasses were melted and quenched together, with walls to keep their cations from mixing, on the learned potential NEP89, and then annealed on the learned potential PET-MAD, while a restraint kept the layers from polarising along the normal. This one was chosen from 10 that r²SCAN relaxed, by their energies, gaps, built-in fields and odd coordinations. r²SCAN aged it by keeping whichever of 560 local disturbances lowered it, and relaxed its atoms and its period at a fixed area. It is one model of many possible local structures.", "method": "Plane-wave PAW DFT in our DFT code, with waves that fade out about a cutoff of 510 eV and end at 561, the one k-point (¼, ¼, ¼) and 0.01 eV of Gaussian smearing. A model of springs sketched routes for this step, with its possible partners and the sides from which they meet. A learned potential followed those, and proposed 4 routes. The meta-GGA r²SCAN took a single point at each one's top, and relaxed the ends of each, with all atoms free in a fixed lattice. It ran a climbing-image nudged elastic band of five inner images on 3 of them, and the one with about the lowest top is given, with a preference for the named bonds and for low ends. The screened hybrid HSE06 then relaxed that route's ends and band again. The values in the double range-separated hybrid HISS are single points on HSE06's structures. A charge's periodic images are removed by this study's own solution of Komsa and Pasquarello's model for layered dielectrics. A band edge is the bulk's in the same functional, lined up by the potential in its layer. Every functional's start, top and end were solved with a search for lower electronic states. This is one step at one site of one model, and another mechanism can be lower. The energies have no vibrations, tunnelling or temperature.", "known_errors": "Against 10 measured activation energies of H₂'s reaction with dangling bonds and of the H's loss, with zero-point terms, HSE06 was 0.35 eV off on average (16% of their size). That missed our marks, but beat predicting no change between like cases. The others' mean misses were: HISS 0.36 eV (17%), r²SCAN 0.39 eV (18%). At the Si and Ge of a channel, its barriers counted from H₂ in the gas were on average 0.33 eV too low (21%), and its energies to free an H atom 0.48 eV too high (18%). Some of the measured barriers count from H₂ dissolved in the oxide, which could move that first error by 0.1 eV (6%) either way. Those are all in Si, SiGe, SiC or SiO₂, and no other material's, passivant's or step's energy was checked. In 162 cases drawn at random, a wider search from another seed found a top over 0.1 eV lower in r²SCAN for 11, by up to 1.05 eV (65% of its barrier). In 124 cases, VASP's r²SCAN barrier on the same structures differed by 0.01 eV on average (0.9%).", "notes": ["In r²SCAN another route's start, with the reactants placed otherwise, lies 0.10 eV under this one's, so the barrier from there is that much higher."], "conventions": "The reaction energy is the end's less the start's. Each is this route's own local minimum, with the reactants or the products side by side, and their lowest form can lie well under it. Atoms keep their numbers in the clean stack, but for added ones and the site's own H, which follow those, and z runs across the layers. Each near atom is given in one periodic image, so a bond may cross the cell's edge. An IAO charge is an atom's charge in our DFT code's intrinsic atomic orbitals. This thin cell's gap is wider than the bulk's, so it can hold a carrier on atoms that it would leave in a thick layer.", "bonds_in_HSE06": {"broken": ["Ga9–H264", "Zn32–O185", "Zn32–O199", "O190–H265"], "formed": ["Zn32–O190", "H264–H265"]}, "barrier_eV": {"HSE06": 1.07, "HISS": 1.16, "r²SCAN": 0.95}, "reverse_barrier_eV": {"HSE06": 0.16, "HISS": 0.24, "r²SCAN": 0.13}, "reaction_energy_eV": {"HSE06": 0.91, "HISS": 0.92, "r²SCAN": 0.82}, "agreement_of_the_functionals": {"spread_of_the_barrier": "0.21 eV, or 20% of HSE06's barrier", "all_give_the_reaction_energy_one_sign": true}, "paths": {"HSE06": {"distance_along_it_angstrom": [0.0, 0.72, 1.51, 2.16, 2.85, 3.49, 4.01], "uncorrected_energy_eV": [0.0, 0.11, 0.32, 0.5, 1.05, 0.91, 0.89], "lengths_angstrom": {"Ga9–H264": [1.61, 1.62, 1.62, 1.63, 1.81, 2.03, 2.05], "In14–H264": [2.38, 2.19, 2.21, 2.34, 2.37, 2.34, 2.42], "Zn32–O185": [2.08, 2.08, 2.17, 2.51, 2.77, 2.82, 2.79], "Zn32–O190": [2.78, 2.78, 2.55, 2.2, 2.01, 2.0, 2.0], "Zn32–O199": [2.19, 2.15, 2.28, 2.59, 2.81, 2.88, 2.91], "Zn32–H264": [3.41, 3.63, 3.61, 3.35, 3.13, 3.31, 3.33], "Zn53–H264": [2.07, 2.52, 2.79, 2.92, 2.86, 2.77, 2.54], "O190–H265": [0.98, 0.97, 0.97, 0.99, 1.44, 2.03, 2.09], "H264–H265": [2.44, 2.13, 1.66, 1.34, 0.85, 0.76, 0.76]}}, "r²SCAN": {"distance_along_it_angstrom": [0.0, 0.55, 1.14, 1.81, 2.36, 2.86, 3.71], "uncorrected_energy_eV": [0.0, 0.06, 0.21, 0.42, 0.54, 0.93, 0.79], "lengths_angstrom": {"Ga9–H264": [1.61, 1.61, 1.62, 1.62, 1.64, 1.81, 2.06], "In14–H264": [2.36, 2.21, 2.19, 2.29, 2.42, 2.39, 2.4], "Zn32–O185": [2.08, 2.08, 2.12, 2.33, 2.65, 2.77, 2.81], "Zn32–O190": [2.77, 2.78, 2.7, 2.36, 2.13, 2.02, 2.0], "Zn32–O199": [2.19, 2.16, 2.19, 2.43, 2.68, 2.81, 2.89], "Zn32–H264": [3.41, 3.58, 3.65, 3.43, 3.22, 3.1, 3.32], "Zn53–H264": [2.1, 2.46, 2.7, 2.85, 2.93, 2.86, 2.63], "O190–H265": [0.98, 0.98, 0.97, 0.98, 1.01, 1.45, 2.1], "H264–H265": [2.44, 2.22, 1.88, 1.44, 1.23, 0.85, 0.76]}}}, "hydrogen's_vibrations_in_r²SCAN": {"moving_atoms_with_all_others_held": ["H264", "H265"], "harmonic_modes_per_cm": {"start": [589, 757, 817, 1136, 1733, 3226], "top": [149, 439, 952, 1031, 1439, 2728], "end": [301, 455, 576, 877, 1026, 4071]}, "note": "The top's unstable mode needs atoms that are held here, so it isn't among these, and the top's zero-point term keeps a mode too many.", "zero_point_energy_to_add_eV": {"barrier": {"H": -0.094, "D": -0.067}, "reverse_barrier": {"H": -0.035, "D": -0.025}, "reaction_energy": {"H": -0.059, "D": -0.042}}}, "rates": {"about": "Estimates as (kT/h) exp(−barrier/kT), with any zero-point term above, and with no entropy or tunnelling. They are for atoms that already lie as at that end, so the supply of a reactant isn't in them. A barrier under 0.15 eV has none, nor has a path with no top between its ends, or an end that is held or that lies over a dip. The isotope ratio is from the harmonic partition functions of the modes above. An error of 0.1 eV is a factor of 18 at 125 °C, and of 6 at 400 °C.", "forward at 125 °C": {"log10_per_second": {"HSE06": 0.6, "HISS": -0.6, "r²SCAN": 2.1}, "spread_in_decades": 2.7, "rate_over_that_with_D_for_every_moving_H": 1.8}, "forward at 400 °C": {"log10_per_second": {"HSE06": 5.8, "HISS": 5.2, "r²SCAN": 6.7}, "spread_in_decades": 1.5, "rate_over_that_with_D_for_every_moving_H": 1.3}, "reverse at 125 °C": {"log10_per_second": {"HISS": 10.3}, "rate_over_that_with_D_for_every_moving_H": 1.4}, "reverse at 400 °C": {"log10_per_second": {"HISS": 11.6}, "rate_over_that_with_D_for_every_moving_H": 1.3}}, "electrons_in_HSE06": {"gap of amorphous InGaZn₄O₇, eV": 2.47, "start": {"iao_charges": {"H264": -0.25, "H265": 0.33, "Ga9": 0.81, "Zn53": 1.5, "In14": 1.07, "Zn32": 1.52, "O190": -0.89}}, "top": {"iao_charges": {"H264": -0.12, "H265": 0.16, "Ga9": 0.94, "Zn53": 1.48, "In14": 1.07, "Zn32": 1.51, "O190": -1.1}}, "end": {"iao_charges": {"H264": 0.06, "H265": 0.02, "Ga9": 0.97, "Zn53": 1.48, "In14": 1.05, "Zn32": 1.5, "O190": -1.13}}}, "ends_in_HSE06": {"start": [{"atom": "H264", "bonds_angstrom": {"Ga9": 1.61}}, {"atom": "H265", "bonds_angstrom": {"O190": 0.979}}, {"atom": "Ga9", "bonds_angstrom": {"H264": 1.61, "O122": 1.865, "O91": 1.866, "O83": 1.949, "O241": 2.17}}, {"atom": "Zn53", "bonds_angstrom": {"O217": 1.947, "O111": 1.953, "O142": 2.04, "O190": 2.21}, "bond_angles_degrees": [80.3, 102.4, 105.4, 111.7, 122.2, 122.4]}, {"atom": "In14", "bonds_angstrom": {"O137": 2.059, "O143": 2.15, "O132": 2.156, "O190": 2.209, "O97": 2.213}}, {"atom": "Zn32", "bonds_angstrom": {"O81": 1.977, "O117": 2.068, "O185": 2.078, "O241": 2.08, "O199": 2.187}}, {"atom": "O190", "bonds_angstrom": {"H265": 0.979, "In14": 2.209, "Zn53": 2.21, "Hf174": 2.437}, "bond_angles_degrees": [90.8, 96.2, 100.8, 108.9, 118.4, 143.1]}], "end": [{"atom": "H264", "bonds_angstrom": {"H265": 0.762}}, {"atom": "H265", "bonds_angstrom": {"H264": 0.762}}, {"atom": "Ga9", "bonds_angstrom": {"O91": 1.815, "O122": 1.82, "O83": 1.893, "O241": 1.966}, "bond_angles_degrees": [89.4, 96.7, 98.8, 99.6, 131.2, 149.8]}, {"atom": "Zn53", "bonds_angstrom": {"O111": 1.944, "O217": 1.966, "O142": 1.993, "O190": 2.062}, "bond_angles_degrees": [84.5, 107.1, 109.1, 112.3, 118.9, 119.5]}, {"atom": "In14", "bonds_angstrom": {"O137": 2.064, "O143": 2.157, "O190": 2.177, "O97": 2.185, "O132": 2.224}}, {"atom": "Zn32", "bonds_angstrom": {"O117": 1.964, "O190": 2.003, "O81": 2.018, "O241": 2.099}, "bond_angles_degrees": [86.1, 88.8, 105.7, 110.6, 120.9, 141.9]}, {"atom": "O190", "bonds_angstrom": {"Zn32": 2.003, "Zn53": 2.062, "In14": 2.177, "Hf174": 2.373}, "bond_angles_degrees": [90.9, 91.2, 93.9, 112.9, 123.1, 134.7]}]}, "near_atoms_in_HSE06_angstrom": {"start": {"H265": [-0.9, 1.08, 1.27], "H264": [0.35, -0.34, -0.26], "O190": [-0.31, 1.66, 0.75], "In14": [-1.2, 1.2, -1.22], "Ga9": [0.74, -1.89, -0.02], "Zn53": [1.77, 0.99, 0.42], "Zn32": [-0.16, 0.15, 3.07], "O241": [0.1, -1.64, 2.04], "O137": [-2.74, -0.02, -0.6], "O83": [1.61, -1.89, -1.77], "O132": [-0.3, 0.4, -3.01], "O111": [2.29, 1.12, -1.46], "Zn28": [-2.39, -1.9, -0.51], "O122": [-0.71, -2.96, -0.5], "O117": [-2.08, 0.01, 2.29], "O217": [2.7, -0.17, 1.68], "Zn59": [0.16, -1.5, -3.16], "Zn64": [1.26, 1.67, -3.04], "O97": [-0.44, 3.25, -1.52], "Zn37": [-3.4, 0.97, 1.08], "O91": [2.14, -2.78, 0.82], "O142": [2.12, 2.84, 1.21], "O81": [0.36, 2.0, 3.54], "Hf167": [-1.85, -2.13, 2.74], "Hf174": [0.46, 3.49, 2.16], "O143": [-2.43, 1.93, -2.83], "Zn36": [-1.79, 3.95, -0.32], "O220": [-3.38, 2.95, 0.3], "O243": [-1.4, 4.08, 1.66], "O185": [1.37, -0.6, 4.26], "Ga4": [-1.85, 0.6, -4.2], "O199": [-1.4, -0.97, 4.49], "Hf154": [1.52, 1.37, 5.17]}, "top, those over 0.1 Å from the start": {"H265": [0.0, 0.0, 0.0], "H264": [-0.07, -0.61, -0.59], "O190": [-0.06, 1.32, 0.58], "In14": [-1.32, 1.32, -1.19], "Ga9": [0.76, -2.08, 0.06], "Zn53": [1.96, 1.13, 0.42], "Zn32": [-0.3, 0.41, 2.36], "O241": [0.14, -1.58, 1.89], "O137": [-2.82, -0.03, -0.66], "O83": [1.55, -1.84, -1.65], "O117": [-2.19, -0.12, 2.29], "Zn59": [0.13, -1.44, -3.08], "O91": [2.22, -2.85, 0.85], "O142": [2.2, 2.93, 1.24], "O81": [0.34, 1.96, 3.44], "O243": [-1.37, 3.95, 1.63], "Hf154": [1.47, 1.32, 5.08]}, "end, those over 0.1 Å from the start": {"H265": [0.03, -0.27, -0.18], "H264": [0.37, -0.4, -0.84], "O190": [-0.09, 1.63, 0.7], "In14": [-1.25, 1.37, -1.12], "Ga9": [0.77, -2.19, 0.07], "Zn53": [1.91, 1.17, 0.45], "Zn32": [-0.29, 0.44, 2.31], "O241": [0.15, -1.55, 1.82], "O83": [1.52, -1.84, -1.64], "O132": [-0.31, 0.47, -2.92], "O117": [-2.18, -0.12, 2.31], "O97": [-0.46, 3.37, -1.53], "O91": [2.23, -2.91, 0.87], "O142": [2.23, 2.95, 1.28], "Hf154": [1.48, 1.32, 5.06]}}, "other_routes_in_r²SCAN": ["Its top lies 0.10 eV over the given one's.", "Its top lies 0.23 eV over the given one's."], "run_times": ["r²SCAN relaxation in our DFT code (263 atoms): 108 s on 16 vCPUs (AMD EPYC).", "r²SCAN single point with a search for lower states in our DFT code, 4 runs (263 to 264 atoms): 173 to 402 s each on 32 vCPUs (AMD EPYC).", "sketches of the reaction's routes from a model of springs, 2 runs: 5 to 9 s each on 2 vCPUs (AMD EPYC).", "searches for saddles and their ends with a learned potential, and not DFT, 2 runs (264 atoms): 37 to 48 s each on one shared H100.", "r²SCAN single point in our DFT code, 15 runs (264 atoms): 73 to 223 s each on 16 vCPUs (AMD EPYC, Intel Xeon).", "r²SCAN relaxation of a reaction's end in our DFT code, 32 runs (264 atoms): 157 to 653 s each on 16 vCPUs (AMD EPYC, Intel Xeon).", "r²SCAN elastic band in our DFT code, 9 runs (264 atoms): 737 to 2,766 s each on 32 vCPUs (AMD EPYC, Intel Xeon).", "HSE06 relaxation in our DFT code (263 atoms): 42 s on one H200.", "HSE06 single point with a search for lower states in our DFT code (263 atoms): 1,211 s on 32 vCPUs (AMD EPYC).", "HSE06 relaxation of a reaction's end in our DFT code, 2 runs (264 atoms): 28 to 29 s each on one H200.", "HSE06 elastic band in our DFT code (264 atoms): 197 s on one H200.", "HSE06 single point with a search for lower states in our DFT code, 3 runs (264 atoms): 59 to 67 s each on one H200.", "HISS single point with a search for lower states in our DFT code, 3 runs (264 atoms): 90 to 98 s each on one H200.", "HISS single point with a search for lower states in our DFT code (263 atoms): 1,617 s on 32 vCPUs (AMD EPYC).", "r²SCAN displacements of hydrogen in our DFT code, 3 runs (264 atoms): 465 to 684 s each on 16 vCPUs (AMD EPYC, Intel Xeon).", "search of the reaction's routes with the learned potential PET-MAD (264 atoms): 1,071 s on 16 vCPUs (AMD EPYC)."]}